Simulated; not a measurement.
{"formula": "C13H11CuN3O2S", "space_group": "P-1", "property": "relaxed structure and formation energy", "method": {"name": "r²SCAN+rVV10", "program": "dft", "known_error": "On molecular and organic crystals with hydrogen in our tests, none with a Hubbard U, it put 14 formation energies 0.1 eV per atom below their measured enthalpies, and made volumes 5% too small, on average. Its competing phases and elements may have used any of our builds. Put on one zero, their energies agreed within 0.13 meV per atom in nine of ten, but about one magnetic run in fifty ended in another state."}, "notes": ["The hull is built from a list of measured and predicted phases of these elements, in the same method. Most of those were relaxed by a learned potential and then loosely by DFT, which in a few left the potential's cell as it was.", "In our tests the cohesive energies of 22 transition metals missed by 0.4 eV per atom on average, and a compound carries its elements' errors in proportion.", "The formation energy leaves out zero-point energy, which matters with so much hydrogen.", "The cohesive energy is relative to free atoms, and not to free molecules.", "An organic compound can lie far above the hull and still keep, since its bonds change only over high barriers.", "The groups are judged by their atoms' distances, and leave out bonds to metals.", "A label such as C1 counts that element's sites, in the structure's order.", "The formation energy is relative to fcc Cu, graphite, O₂ molecules, N₂ molecules, H₂ molecules and orthorhombic S₈.", "Our list of phases has no other structure of this formula, so none was compared.", "r²SCAN binds monovalent Cu in oxides too weakly against divalent Cu and the metal, by about 0.1 eV for each Cu atom in our test against measurement. So it makes Cu₂O unstable against CuO and Cu, though the real one is stable.", "Without a U, the gap in r²SCAN+rVV10 of a compound with moments on an open d shell can be several times too narrow.", "r²SCAN+rVV10 can choose the wrong magnetic order, or give one to a crystal that really has none."], "caution": "Some of these results are doubtful; see the notes after them.", "values": {"formation_energy_eV_per_atom": -0.142, "energy_above_hull_meV_per_atom": 207, "cohesive_energy_eV_per_atom": 5.08, "band_gap_eV": 1.75, "gap_is_direct": false, "least_direct_gap_eV": 1.77, "density_g_per_cm3": 1.82, "volume_Å3_per_atom": 9.89, "magnetic_order": "ferromagnetic", "kind_of_order_is_decided_in_this_method": false, "net_moment_μB_per_formula_unit": 1.0, "covalent_groups_of_non_metals_per_formula_unit": {"C12H8N2": 1, "CNS": 1, "OH": 1, "H2O": 1}, "dimensions_of_bonding": 0, "is_polar": false, "nearest_neighbours_Å": {"O–H": 0.97, "C–H": 1.08, "C–N": 1.17, "C–C": 1.36, "C–S": 1.63, "Cu–O": 1.97}, "neighbours": {"Cu": "2 O at 1.97 Å and 3 N (1 at 2.00, 1 at 2.02 and 1 at 2.14 Å) [CuO₂N₃ square pyramid]", "C1 and C9": "3 C at 1.41 to 1.43 Å", "C2, C5, C6, C8, C12 and C13": "1 H at 1.08 Å and 2 C at 1.36 to 1.43 Å (C–C–C 119 to 121°)", "C3 and C7": "1 N at 1.35 Å and 2 C at 1.41 to 1.42 Å", "C4 and C11": "1 H at 1.08 Å, 1 N at 1.32 to 1.33 Å and 1 C at 1.40 Å (N–C–C 122°)", "C10": "1 N at 1.17 Å and 1 S at 1.63 Å (N–C–S 178°)", "O1": "1 H at 0.97 Å and 2 Cu at 1.97 Å (Cu–O–Cu 97°)", "O2": "2 H at 0.97 and 0.98 Å (107° apart)", "N1 and N2": "2 C at 1.32 to 1.35 Å (119° apart) and 1 Cu at 2.00 to 2.02 Å", "N3": "1 C at 1.17 Å and 1 Cu at 2.14 Å (C–N–Cu 167°)", "H1, H2, H4, H6, H8, H9, H10 and H11": "1 C at 1.08 Å", "H3": "1 O at 0.98 Å, facing 1 O at 1.81 Å (O–H···O 165°)", "H5": "1 O at 0.97 Å, facing 1 S at 2.50 Å (O–H···S 143°)", "H7": "1 O at 0.97 Å, facing 1 S at 2.45 Å (O–H···S 167°)", "S": "1 C at 1.63 Å"}, "shortest_distances_of_other_pairs_Å": {"Cu–Cu": 2.94}, "lowest_mixture_of_other_formulas": [{"formula": "C", "share_of_atoms": 0.398}, {"formula": "NH4CH2O2N", "space_group": "Ibam", "share_of_atoms": 0.237, "formation_energy_eV_per_atom": -0.731, "structure_is_from": "the Materials Project"}, {"formula": "NH3·H2O", "space_group": "Pbca", "share_of_atoms": 0.15, "formation_energy_eV_per_atom": -0.675}, {"formula": "(NH4)2S", "space_group": "Fm-3m", "share_of_atoms": 0.118, "formation_energy_eV_per_atom": -0.377, "structure_is_from": "OQMD"}, {"formula": "Cu3S2", "space_group": "P-42_1m", "share_of_atoms": 0.054, "formation_energy_eV_per_atom": -0.267, "structure_is_by_analogy": true}, {"formula": "NH3", "space_group": "P2_13", "share_of_atoms": 0.043, "formation_energy_eV_per_atom": -0.365, "structure_is_from": "the Materials Project"}], "energy_above_that_mixture_meV_per_atom": 207}, "structure": {"cell": {"a": 8.072, "b": 9.283, "c": 9.251, "alpha": 68.74, "beta": 72.22, "gamma": 79.79}, "sites": [["Cu", "2i", 0.0819, 0.3415, 0.0488], ["C", "2i", 0.0466, 0.8611, 0.2397], ["C", "2i", 0.0858, 0.1677, 0.6154], ["C", "2i", 0.0835, 0.0166, 0.1532], ["C", "2i", 0.1236, 0.8935, 0.6584], ["C", "2i", 0.1449, 0.7424, 0.178], ["C", "2i", 0.1703, 0.0446, 0.5658], ["C", "2i", 0.2191, 0.0533, 0.0079], ["C", "2i", 0.2768, 0.7775, 0.0402], ["C", "2i", 0.3192, 0.9341, 0.9524], ["C", "2i", 0.3536, 0.3744, 0.2356], ["C", "2i", 0.3811, 0.2435, 0.8026], ["C", "2i", 0.4599, 0.9784, 0.815], ["C", "2i", 0.4915, 0.1326, 0.7415], ["O", "2i", 0.1177, 0.5324, 0.8617], ["O", "2i", 0.184, 0.5876, 0.535], ["N", "2i", 0.0008, 0.8635, 0.7965], ["N", "2i", 0.2486, 0.2049, 0.9324], ["N", "2i", 0.2623, 0.3809, 0.1557], ["H", "2i", 0.1168, 0.2859, 0.5442], ["H", "2i", 0.114, 0.6234, 0.245], ["H", "2i", 0.1565, 0.5499, 0.6527], ["H", "2i", 0.1847, 0.7953, 0.6196], ["H", "2i", 0.2286, 0.5687, 0.849], ["H", "2i", 0.2729, 0.0633, 0.455], ["H", "2i", 0.2731, 0.5142, 0.4986], ["H", "2i", 0.3537, 0.6861, -0.0035], ["H", "2i", 0.4031, 0.3658, 0.7469], ["H", "2i", 0.3994, 0.828, 0.3622], ["H", "2i", 0.4578, 0.1109, 0.2285], ["S", "2i", 0.4825, 0.3604, 0.3465]], "relaxed_in": "r²SCAN+rVV10", "before_relaxation": {"source": "a measured one from the Crystallography Open Database", "space_group": "P-1", "cell": {"a": 8.176, "b": 9.444, "c": 9.548, "alpha": 69.36, "beta": 71.49, "gamma": 79.68}, "sites": [["Cu", "2i", 0.079, 0.3447, 0.0464], ["C", "2i", 0.0512, 0.8708, 0.2359], ["C", "2i", 0.0793, 0.1565, 0.6227], ["C", "2i", 0.0855, 0.0222, 0.1504], ["C", "2i", 0.1231, 0.888, 0.6675], ["C", "2i", 0.1506, 0.753, 0.1753], ["C", "2i", 0.1664, 0.036, 0.5757], ["C", "2i", 0.2194, 0.0577, 0.0071], ["C", "2i", 0.2782, 0.7862, 0.0403], ["C", "2i", 0.3183, 0.941, 0.9519], ["C", "2i", 0.3464, 0.3714, 0.2361], ["C", "2i", 0.3743, 0.2434, 0.8023], ["C", "2i", 0.4535, 0.9839, 0.814], ["C", "2i", 0.4816, 0.1341, 0.7408], ["O", "2i", 0.1198, 0.5308, 0.8688], ["O", "2i", 0.1661, 0.5788, 0.5461], ["N", "2i", 0.0017, 0.8584, 0.8016], ["N", "2i", 0.2466, 0.2066, 0.9324], ["N", "2i", 0.2589, 0.3721, 0.1626], ["H", "2i", 0.1063, 0.2574, 0.5603], ["H", "2i", 0.1262, 0.6503, 0.2313], ["H", "2i", 0.1604, 0.5418, 0.6541], ["H", "2i", 0.1834, 0.8058, 0.6321], ["H", "2i", 0.2173, 0.5685, 0.8474], ["H", "2i", 0.2564, 0.0525, 0.4809], ["H", "2i", 0.2702, 0.5169, 0.5058], ["H", "2i", 0.3427, 0.7064, 0.0027], ["H", "2i", 0.3931, 0.3476, 0.749], ["H", "2i", 0.426, 0.836, 0.3512], ["H", "2i", 0.4756, 0.0911, 0.2278], ["S", "2i", 0.4714, 0.3666, 0.342]]}}, "measured": ["Measured at 293 K: a = 8.176 Å, b = 9.444 Å, c = 9.548 Å, α = 69.36°, β = 71.49° and γ = 79.68° (Savard et al., Canadian Journal of Chemistry, 2014; COD 1566128). The relaxed volume is 6.0% smaller. In the measured cell, the relaxed fractional coordinates put every atom but H within 0.17 Å of its measured place, and every H within 0.28 Å. A measured place of H is often rough, above all where it was found with X-rays, which hardly see H and put it too near the atom that it is bonded to. One C atom's nearest N in the measured crystal lies at 1.15 Å, and in the relaxed one those two lie 1.17 Å apart. Either the calculation or the measurement may be at fault, since published coordinates are often much less sure than the cell."], "notes_on_the_results": {"notes": ["DFT reaches this structure both by itself and after a learned potential has taken the relaxation's first steps. No distortion of lower symmetry was looked for, except any that an order of spins or orbitals brings, so the crystal may be unstable against one.", "Its volume ends 6% smaller than in the measured structure from which it began. The calculation leaves out thermal and zero-point expansion.", "Through its 2 O and 3 N, Cu shares an edge with 1 Cu. That count leaves out C and S.", "The strongest bonds, judged by their lengths, form separate Cu₂C₂₆O₂N₆H₁₈S₂ and H₂O groups, and the shortest contact between those is O–H at 1.81 Å. Between atoms other than H it is O–O at 2.77 Å.", "The magnetic order is undecided, since the lowest states are too close to rank with confidence.", "The band gap runs from the top of the valence bands at the zone-boundary point k = (0.5, 0.5, 0) in the majority spin to the bottom of the conduction bands at the zone-boundary point k = (0.5, 0, 0) in the other. The least direct gap within one spin lies at a point near k = (0.51, 0.42, 0.21). Here k is in the reciprocal axes of the conventional cell."]}, "run_times": {"relaxation_and_ground_state": ["The learned potential PET-MAD, first guess at the structure, which DFT may not use (62 atoms): 36 s on 4 vCPUs (AMD EPYC).", "r²SCAN+rVV10 single point, 24 runs: from 6 s (62 atoms, 12 k-points, light settings) to 31 s (62 atoms, 3×3×3 k-mesh, spin-polarised) on 16 vCPUs, summing to 7.0 min.", "r²SCAN+rVV10 relaxation, 6 runs (spin-polarised): from 39 s (62 atoms, 64 k-points, 2 steps) to 3.4 min (124 atoms, 12 k-points, 10 steps) on 16 vCPUs, summing to 8.9 min.", "r²SCAN+rVV10 single point with band energies, 3 runs (62 atoms, 64 k-points, spin-polarised): from 63 s (bands at 15 k-points) to 1.7 min (bands at 52 k-points) on 16 vCPUs (Intel Xeon), summing to 3.9 min.", "Together these used 5.3 vCPU-hours."]}}